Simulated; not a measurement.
{"property": "capture of carriers at a defect's level", "host": "wurtzite AlN", "formula": "AlN", "space_group": "P6_3mc", "defect": "Ga on a site of Al next to a vacancy of N", "symbol": "Ga_Al–v_N", "level": "(0/-1)", "series": ["Capture at the levels of Ga_Al–v_N in wurtzite AlN", "Capture at the (0/-1) level of Ga_Al in wurtzite AlN, alone and with a neighbouring defect", "Capture at the (0/-1) level of v_N in wurtzite AlN, alone and with a neighbouring defect"], "method": "Every value is calculated by DFT, and not measured, in our plane-wave PAW DFT code. Each is under its method's name: the screened hybrid HSE06; DD-r²SCAN, which is r²SCAN with a share of 1/ε∞ = 0.236 of unscreened exact exchange; the middle-range hybrid HISS; or plain r²SCAN, whose gap is too narrow. The cell has 160 sites, on r²SCAN's lattice, with one mean-value k-point and smooth cutoffs centred on 480 eV (HSE06 and HISS) and 510 eV (DD-r²SCAN and r²SCAN). Each charge's start came from a search of many sites, shapes and spins in r²SCAN and HSE06, on an earlier build. HSE06 relaxed those starts. To find two states that a downhill path joins, one charge's structure is then given the other charge and relaxed. Each method relaxed both states at those spins, and followed each along the line through the minima, with closed shells kept unpolarised. Lower electronic states were searched for at both minima's structures, and not at the other points. The points take a looser SCF tolerance than the default, which moved a test's energy by under 0.2 meV. Where the carrier leaves its orbital on the defect, the difference of the two curves is extended as a straight line. Levels have Kumagai and Oba's correction (Phys. Rev. B 89, 195205), and count from that method's own band edges. The ions beyond the cell are added, as a second vibration that a point charge displaces, to the relaxation energies, Huang–Rhys factors, light, barriers and cross-sections. Cross-sections follow Alkauskas, Yan and Van de Walle (Phys. Rev. B 90, 075202), on each method's anharmonic curves. All take HSE06's electron–phonon coupling with the bands within 26 meV of the edge, uncorrected for the cell's charge, and a point charge's Sommerfeld factor at HSE06's harmonic mean mass. That analysis is by our own code. There is no spin–orbit coupling, dispersion term, vibrational entropy or narrowing of the gap by vibrations.", "lab_check": {"result": "This kind missed most of the marks that were set before it was compared with measurements. Only its levels passed. The figures are HSE06's, mostly for Si, Ge and GaN, and no gate oxide or silicon nitride was checked.", "levels": "Passed in HSE06 and DD-r²SCAN, and missed in the other two. 55 of 57 were found, and missed by 0.13 eV on average (10% of the gap), and by up to 0.67. DD-r²SCAN's missed by 0.13, HISS's by 0.18 and r²SCAN's by 0.28. Differences within a host missed by 0.14 eV, which is 90% of their mean size, though those over 0.2 eV had the right sign in 93% of pairs. The only three in oxides (Ga₂O₃ and ZnO) were all about 0.4 eV too shallow (34 to 71% of their depth). HSE06's gaps of GaN and AlN are 8% too narrow, and the other hybrids' 5 to 16% too wide. Oxides' gaps may be further off.", "relaxation_energies": "Missed. 20 were too large by 0.17 eV on average (53% of the measured mean), as an offset and not a factor, and the other hybrids' were larger still. In GaN about 0.07 eV of that comes from how the measured ones are defined. Changes within a host were good to 28%, and those over 0.1 eV had the right sign in 96% of pairs. Ten phonon energies were 37% too low, largely as they leave out the ions beyond the cell.", "light": "Missed. All 16 energies were too low, by 0.45 eV on average (17%; DD-r²SCAN's missed by 12% and HISS's by 11%) and by up to 1.3 in ZnO, though changes over 0.2 eV within a host all had the right sign. Ten widths in GaN were within 11% on average, but their order was unreliable.", "cross_sections": "Missed badly. 30 of 44 got a value. The 16 that release under three times their relaxation energy were off by a median factor of 10, and by up to 10⁵. The other 14 were off by a median factor of about 6,000, and by up to 10¹⁰ or more, nearly all too low, as were all 7 at attractive centres.", "barriers": "Missed. The cross-sections' own had a value for only 11, which missed by 0.02 eV on average, or as much as their size. Of the 16 classical barriers on the curves, 8 were under 0.1 eV, and the rest were 0.12 to 2.3 eV. So a high barrier or a small cross-section here doesn't show that the real capture is slow."}, "known_error": "A random sample, of 69 levels of 25 defects, was repeated in HSE06 in a cell about twice as large, at one k-point. In gaps over 2 eV the levels moved by 0.3% of the gap on average, the relaxation energies by 1.5% of their mean and the barriers by 5% of theirs. In narrower gaps those were 1.3%, 7% and 27%, the last mostly in a few cases. Cross-sections typically moved under twofold, but at worst by over 10⁵ (in Ge). By the later, fuller set of those repeats, about one in nine distances between the minima, and one in seven Huang–Rhys factors, moved by 10% or more. Searching 26 crossings in all coordinates changed their barriers by about 20% of their mean, and lowered 5 by over 0.1 eV. In a small cell, VASP's HSE06 repeated 172 sums of the two relaxation energies to 0.3% of their mean in the wider gaps, and to 0.5% in the narrower. In one more it ended in another electronic state, and was 55% higher. A barrier that rests on an extended curve is rough. Searching 61 defects again, with three times the random moves, found a lower state at 7 of their 183 stable charges (4%).", "definitions": "Q is the mass-weighted distance along the straight line from the higher charge's minimum (x = 0) to the lower's (x = 1). A charge's relaxation energy is its energy at the other's structure above its own minimum. Its phonon energy is from the cell's curvature along Q about that minimum, and its Huang–Rhys factor counts the phonons in its relaxation. A barrier on the curves is the least classical energy at which the two states meet, with the carrier at its band's edge. Tunnelling or a crossing off the line can make a real activation energy far lower, and a repulsive centre's field adds to it. Marcus's is (released − λ)²/4λ, for the mean relaxation energy λ, where the two are within twofold. A capture is inverted if it releases more than the final charge's relaxation energy. Light's energies are vertical ones, between the level and that band's edge. They're given where they lie in the gap and both charges keep the carrier on the defect, and don't show that it glows. A width is at half height, for a Gaussian. It takes one vibration along the line for all those in the cell, and so is narrower than they would give wherever soft and stiff ones both take part. A cross-section is for direct capture by many phonons alone, into one final structure, and is the coefficient over √(3kT/m), with the density-of-states mass. It leaves out capture through excited or hydrogen-like states, other vibrations, Auger capture and light, so a real one can be far larger. The carrier is taken to be in its band, though many oxides trap holes by themselves. A host's atom between the sites, with an empty site beside it, has sometimes just swung aside by about 1 Å, with its bonds whole. A small v is a vacancy.", "notes_with_values_in_HSE06_unless_they_name_another_method": ["Some of these results are doubtful; see the notes after them."], "band_gap_eV": {"HSE06": 5.59, "DD-r²SCAN": 6.65, "HISS": 6.62, "r²SCAN": 4.91}, "level_above_valence_band_eV": {"HSE06": 4.46, "DD-r²SCAN": 5.12, "HISS": 5.08, "r²SCAN": 3.94}, "distance_between_the_minima_u½Å": {"HSE06": 1.57, "DD-r²SCAN": 1.56, "HISS": 1.58, "r²SCAN": 1.53}, "longest_move_of_an_atom_Å": {"HSE06": 0.12, "DD-r²SCAN": 0.12, "HISS": 0.12, "r²SCAN": 0.12}, "part_of_each_relaxation_energy_from_ions_beyond_the_cell_eV": 0.2, "states": [{"charge": 0, "net_spin_μB": 1, "structure_in_HSE06": "One Ga lies on a 4-fold site of Al, with 3 N at 1.96 to 1.98 Å. A 4-fold site of N is empty, 1.82 Å from the Ga.", "relaxation_energy_eV": {"HSE06": 0.8, "DD-r²SCAN": 0.84, "HISS": 0.87, "r²SCAN": 0.78}, "phonon_energy_meV": {"HSE06": 44, "DD-r²SCAN": 46, "HISS": 46, "r²SCAN": 45}, "Huang_Rhys_factor": {"HSE06": 15.0, "DD-r²SCAN": 16.0, "HISS": 16.0, "r²SCAN": 15.0}}, {"charge": -1, "net_spin_μB": 0, "structure_in_HSE06": "One Ga lies on a 4-fold site of Al, with 3 N at 2.00 to 2.04 Å. A 4-fold site of N is empty, 1.79 Å from the Ga.", "relaxation_energy_eV": {"HSE06": 0.77, "DD-r²SCAN": 0.81, "HISS": 0.84, "r²SCAN": 0.76}, "phonon_energy_meV": {"HSE06": 46, "DD-r²SCAN": 47, "HISS": 48, "r²SCAN": 46}, "Huang_Rhys_factor": {"HSE06": 14.0, "DD-r²SCAN": 15.0, "HISS": 15.0, "r²SCAN": 14.0}}], "electron_capture": {"reaction": "Ga_Al–v_N(0) + e⁻ → Ga_Al–v_N(-1)", "centre": "neutral", "energy_released_eV": {"HSE06": 1.13, "DD-r²SCAN": 1.53, "HISS": 1.53, "r²SCAN": 0.97}, "barrier_on_the_curves_eV": {"HSE06": 0.05, "r²SCAN": 0.02}, "Marcus's_barrier_eV": {"HSE06": 0.04, "DD-r²SCAN": 0.15, "HISS": 0.14, "r²SCAN": 0.01}, "emitted_light_eV": {"HSE06": 0.36, "DD-r²SCAN": 0.72, "HISS": 0.69, "r²SCAN": 0.21}, "its_width_at_0_K_eV": {"DD-r²SCAN": 0.52, "HISS": 0.52}, "absorbed_light_that_frees_the_carrier_eV": {"HSE06": 1.93, "DD-r²SCAN": 2.37, "HISS": 2.4, "r²SCAN": 1.75}, "direct_multiphonon_cross_section_at_300_K_cm²": {"HSE06": 5.6e-18, "DD-r²SCAN": 4.6e-19, "HISS": 6.4e-19, "r²SCAN": 1e-17}, "its_range_among_the_hybrids_in_decades": 1.1, "in_HSE06": {"coupling_eV_per_u½Å": 0.0021, "coupling_taken_at": "Ga_Al–v_N(-1)", "Sommerfeld_factor_at_300_K": 1.0, "coefficient_at_300_K_cm³_per_s": 1.2e-10, "cross_section_cm²": {"150 K": 6.7e-18, "450 K": 5.4e-18}, "its_activation_energy_near_300_K_eV": 0.0}}, "hole_capture": {"reaction": "Ga_Al–v_N(-1) + h⁺ → Ga_Al–v_N(0)", "centre": "attractive", "energy_released_eV": {"HSE06": 4.46, "DD-r²SCAN": 5.12, "HISS": 5.08, "r²SCAN": 3.94}, "barrier_on_the_curves_eV": {"HSE06": "over 2.5", "DD-r²SCAN": "over 2.5", "HISS": "over 2.5", "r²SCAN": "over 2.5"}, "Marcus's_barrier_eV": {"HSE06": "over 2.5", "DD-r²SCAN": "over 2.5", "HISS": "over 2.5", "r²SCAN": "over 2.5"}, "emitted_light_eV": {"HSE06": 3.67, "DD-r²SCAN": 4.28, "HISS": 4.22, "r²SCAN": 3.15}, "its_width_at_0_K_eV": {"HSE06": 0.53, "DD-r²SCAN": 0.54, "HISS": 0.55, "r²SCAN": 0.52}, "absorbed_light_that_frees_the_carrier_eV": {"HSE06": 5.23, "DD-r²SCAN": 5.93, "HISS": 5.93, "r²SCAN": 4.7}, "doubts_on_the_cross_section": "In HSE06 the capture releases over three times its relaxation energy, where one vibration gives far too little, and other routes usually take over. An attractive centre often captures much faster through its hydrogen-like states.", "direct_multiphonon_cross_section_at_300_K_cm²": {"HSE06": "under 1e-24", "DD-r²SCAN": "under 1e-24", "HISS": "under 1e-24", "r²SCAN": "under 1e-24"}, "in_HSE06": {"coupling_eV_per_u½Å": 0.0048, "coupling_taken_at": "Ga_Al–v_N(0)", "Sommerfeld_factor_at_300_K": 16.0}}, "agreement_between_methods": {"the_level_lies": {"in the gap's upper half": "HSE06, DD-r²SCAN, HISS and r²SCAN"}, "the_lower_barrier_on_the_curves_is": {"the electron's": "HSE06, DD-r²SCAN, HISS and r²SCAN"}, "the_electron's_capture_is": {"inverted": "HSE06, DD-r²SCAN, HISS and r²SCAN"}, "the_hole's_capture_is": {"inverted": "HSE06, DD-r²SCAN, HISS and r²SCAN"}, "range_of_λ_among_the_hybrids_as_percent_of_its_mean": 9}, "atoms_in_HSE06": {"orbital_that_takes_the_carrier": "By Löwdin's projections at x = 0.5 and one k-point, which can make like atoms differ, it has 25% on Ga1 (mostly p), 13% on Al3 (mostly p), 13% on Al2 (mostly p), 7% on N1 (mostly p) and 6% on Al1 (mostly p), and 3% on the half of the atoms that is furthest from the defect.", "bonds_and_near_distances_that_change_most_Å_from_0_to_-1": ["Al1–Ga1 2.889 → 2.703", "Al3–Al2 3.007 → 2.838", "Al1–Al2 3.100 → 2.985", "Al1–N4 1.914 → 1.969", "N3–Ga1 1.980 → 2.036", "N2–Ga1 1.979 → 2.032", "N5–Al2 1.910 → 1.961", "N6–Al3 1.910 → 1.962", "Al4–N7 1.910 → 1.949"], "shortest_distances_between_a_vacancy's_neighbours_Å": ["Al–Ga 2.89 → 2.70 (3.07 in the perfect crystal)", "Al–Al 3.01 → 2.84 (3.11 in the perfect crystal)", "Al–Al 3.10 → 2.98 (3.11 in the perfect crystal)", "Al–Al 3.10 → 2.98 (3.11 in the perfect crystal)", "Al–Ga 3.07 → 3.08 (3.07 in the perfect crystal)", "Al–Ga 3.08 → 3.09 (3.07 in the perfect crystal)"], "columns": "atom | place at x = 0, in Å from the defect's middle | move to x = 1, in Å | moments at x = 0 and 1, in μB | Bader charges likewise", "nearest_atoms": ["Ga1 | 0.04 0.02 -0.91 | 0.07 0.04 0.03 | 0.20 0.00 | 0.81 0.52", "Al1 | 1.50 0.86 1.44 | -0.08 -0.05 -0.07 | 0.06 0.00 | 2.23 2.29", "Al2 | -0.10 -1.79 1.57 | -0.04 0.07 0.06 | 0.13 0.00 | 1.94 1.75", "Al3 | -1.60 0.81 1.57 | 0.04 -0.07 0.06 | 0.13 0.00 | 1.94 1.74", "N1 | 1.61 0.93 -1.66 | 0.07 0.04 -0.08 | 0.07 0.00 | -2.29 -2.32", "N2 | -1.60 0.88 -1.59 | 0.01 -0.01 -0.02 | 0.02 0.00 | -2.28 -2.30", "N3 | -0.04 -1.83 -1.59 | 0.00 0.01 -0.02 | 0.02 0.00 | -2.28 -2.30", "N4 | 1.49 0.86 3.36 | 0.00 0.00 -0.01 | 0.01 0.00 | -2.49 -2.49", "N5 | 1.47 -2.67 0.93 | -0.03 0.02 0.02 | 0.00 0.00 | -2.48 -2.48", "N6 | -1.58 2.61 0.93 | 0.01 -0.03 0.02 | 0.00 0.00 | -2.48 -2.48", "Al4 | -0.06 -0.03 3.98 | -0.02 -0.01 -0.05 | 0.04 0.00 | 2.48 2.48", "N7 | -0.04 -0.02 5.88 | 0.00 0.00 -0.01 | 0.00 0.00 | -2.48 -2.48"]}, "curves_in_HSE06": {"columns": "x | Q in u½Å | the cell's energy in eV above its own minimum, of Ga_Al–v_N(0) | of Ga_Al–v_N(-1). Brackets mark a point that the curve leaves out, as one charge's electrons are changing their state there or before it, and a dash one that wasn't obtained.", "points": ["-2.59 | -4.08 | 2.812 | –", "-1.70 | -2.67 | 1.285 | (3.046)", "-1.04 | -1.63 | 0.572 | 2.027", "-0.49 | -0.77 | 0.134 | 1.187", "0.00 | 0.00 | 0.000 | 0.568", "0.25 | 0.39 | 0.036 | 0.327", "0.50 | 0.79 | 0.147 | 0.148", "0.75 | 1.18 | 0.334 | 0.038", "1.00 | 1.57 | 0.599 | 0.000", "1.48 | 2.33 | 1.334 | 0.148", "1.97 | 3.09 | 2.376 | 0.610", "2.45 | 3.86 | 3.732 | 1.410", "2.95 | 4.64 | 5.466 | 2.611"]}, "host_crystal": {"primitive_cell_Å": ["3.1071 0.0000 0.0000", "-1.5536 2.6908 0.0000", "0.0000 0.0000 4.9789"], "supercell_matrix": [[-4, 0, 0], [1, -2, 2], [2, 5, 0]], "nearest_image_Å": 12.4, "means_over_directions_in_r²SCAN": {"optical_permittivity": 4.24, "static_permittivity": 8.23, "mean_longitudinal_optical_phonon_meV": 113}, "masses_of_one_band_and_valley_in_HSE06": {"electron": {"density_of_states": 0.3, "harmonic_mean": 0.3}, "hole": {"density_of_states": 1.6, "harmonic_mean": 0.64}}}, "notes_on_the_results": {"notes_with_values_in_HSE06_unless_they_name_another_method": ["This Ga_Al–v_N(0) lies 0.02 eV above the lowest that was found at that charge. The level between the two charges' lowest states is at 4.49 eV from the valence band's edge.", "At the other charge's structure Ga_Al–v_N(-1) has a lower electronic state than the one whose values are given: by 0.10 eV in DD-r²SCAN (net spin 0 μB) and 0.08 eV in r²SCAN (net spin 0 μB)."]}, "run_times": ["HSE06 relaxation and search for lower electronic states in our DFT code, 3 runs (159 atoms): 18 to 21 s each on one H100.", "HSE06 in our DFT code: both charges' relaxations, the points of both curves, and the searches for lower electronic states (159 atoms): 119 s on one H100.", "HSE06 relaxation of the perfect supercell, and band edges in the primitive cell, in our DFT code (160 atoms): 16 s on one H200.", "HSE06 electron–phonon couplings with the band edges in our DFT code (159 atoms): 78 s on one H100.", "DD-r²SCAN in our DFT code: both charges' relaxations, the points of both curves, and the searches for lower electronic states (159 atoms): 180 s on one H100.", "DD-r²SCAN relaxation of the perfect supercell, and band edges in the primitive cell, in our DFT code (160 atoms): 17 s on one H200.", "HISS in our DFT code: both charges' relaxations, the points of both curves, and the searches for lower electronic states (159 atoms): 169 s on one H100.", "HISS relaxation of the perfect supercell, and band edges in the primitive cell, in our DFT code (160 atoms): 34 s on one H200.", "r²SCAN in our DFT code: both charges' relaxations, the points of both curves, and the searches for lower electronic states (159 atoms): 557 s on 32 vCPUs (Intel Xeon 6975P-C).", "r²SCAN relaxation of the perfect supercell, and band edges in the primitive cell, in our DFT code (160 atoms): 12 s on one H200."]}